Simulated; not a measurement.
{"formula": "LaCu2Sb2", "space_group": "Cmcm", "property": "orbital make-up of the electronic states", "method": {"name": "r²SCAN, with Löwdin's projections of the states", "program": "our DFT code", "known_error": "In our tests on 61 crystals, our DFT code and VASP agreed within 0.05 eV on a centre and 1 point on a share nine times in ten, but another choice of orbitals often changes a share by 10 to 60% of itself, and typically moves a centre by 0.1 eV, or by 0.3 for an early metal's d and 0.7 for a metal's p."}, "notes": ["Our DFT code projects the states on free atoms' orbitals, made orthogonal by Löwdin's method, and our own script averages over energy, so counts and shares are approximate.", "A shell's centre is the mean energy of the middle 80% of its filled states, over all its element's atoms, and its marks are the means around their 10% and 90% points. Its count includes its share of the bonds, so a formally empty shell has one too.", "Energies are from the Fermi level, and states are counted down to −12 eV, or −17 for La 5d, Sb 5s and Sb 5p. A shell may have gaps between its marks, so its centre is a mean and needn't be a level. Weight in a distant band can pull a mark far out, and the centre too.", "Densities of states are of both spins, and are converged to about 5%, except beside narrow peaks and in dips. Those at the Fermi level are averaged over about 0.1 eV, so beside a steep edge they take in its tail.", "The rest of the states lies in shells that aren't named, such as most elements' outer s, or in no orbital, as between the atoms. Most metals' empty p shells aren't projected on, so their neighbours' counts and shares take in part of that weight.", "The d shell of La is wide enough to take in part of the neighbours' states, so its weight in the filled states and at the Fermi level can be too high.", "The f shell of La is empty in the free atom, so its count is mixed in from other states, and its weight in the filled states and at the Fermi level depends much on the projection.", "These states are calculated without spin–orbit coupling, which would split Sb 5p."], "structure": {"cell": {"a": 4.383, "b": 23.453, "c": 4.365}, "sites": [["La", "4c", 0, 0.1392, 0.25], ["Cu", "4c", 0, 0.5268, 0.25], ["Cu", "4c", 0, 0.9739, 0.25], ["Sb", "4c", 0, 0.4089, 0.25], ["Sb", "4c", 0, 0.7501, 0.25]], "relaxed_in": "r²SCAN", "starting_structure": "a calculated one from the Alexandria database"}, "values": {"filled_shells": {"La 5d": {"electrons_per_atom": 2.3, "centre_eV": -2.66, "lower_mark_eV": null, "upper_mark_eV": -0.6}, "La 4f": {"electrons_per_atom": 0.2, "centre_eV": -1.73, "lower_mark_eV": -5.1, "upper_mark_eV": -0.3}, "Cu 3d": {"electrons_per_atom": 9.8, "centre_eV": -3.02, "lower_mark_eV": -4.2, "upper_mark_eV": -2.0}, "Sb 5s": {"electrons_per_atom": 1.6, "centre_eV": -9.52, "lower_mark_eV": -10.9, "upper_mark_eV": -5.0}, "Sb 5p": {"electrons_per_atom": 3.6, "centre_eV": -2.97, "lower_mark_eV": -5.7, "upper_mark_eV": -1.0}}, "states_at_the_fermi_level_per_eV_per_atom": 0.25, "mean_states_per_eV_per_atom_in_ranges_from_the_fermi_level": {"−1.5 to 0 eV": 0.45, "−0.3 to 0 eV": 0.28, "0 to 0.3 eV": 0.25, "0 to 1.5 eV": 0.31}, "shares_at_the_fermi_level_percent": {"Sb 5p": 32, "La 5d": 28, "Cu 3d": 10, "La 4f": 5, "Sb 5s": 4, "the rest": 21}, "states_at_the_fermi_level_per_eV_per_atom_of_its_element": {"La 5d": 0.36, "La 4f": 0.057, "Cu 3d": 0.063, "Sb 5s": 0.024, "Sb 5p": 0.21}}, "ground_state": {"method": "r²SCAN", "program": "our DFT code", "energy_above_hull_meV_per_atom": 53, "magnetic_order": "none"}, "notes_on_the_results": {"notes": ["Part of La 5d lies far down, among the s bands, which pull its lower mark down to −8.1 eV, so that isn't given as a value.", "Within 1.5 eV of the Fermi level the density of states, per eV and atom and averaged over about 0.1 eV, is highest (0.73) at the upper end of that range. Within 1.5 eV of the Fermi level it is lowest (0.23) at +0.80 eV."]}, "run_times": {"this_property": ["Our DFT code, r²SCAN single point with density of states (10 atoms, 8×8×8 k-mesh, 15×15×15 k-mesh for the density of states): 38 s on 16 vCPUs (AMD EPYC)."]}}